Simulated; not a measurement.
{"formula": "PuClF2", "space_group": "Cmcm", "property": "relaxed structure and formation energy", "method": {"name": "r²SCAN", "program": "dft", "known_error": "On compounds of Pa to Cm in our tests, with or without rVV10, it missed over 50 measured formation enthalpies by 0.07 to 0.08 eV per atom and 147 volumes by 2.2% on average."}, "notes": ["A learned potential took the relaxation's first steps, and DFT finished it. No distortion of lower symmetry was looked for, except any that an order of spins or orbitals brings, so the crystal may be unstable against one.", "The values with spin–orbit coupling rest on a further run, with no atom moved and the spins started along c. All the others leave it out. With Pa to Cm we haven't tested the coupling's effect on the formation energy against measurement, and it can differ much between functionals and between programs.", "The hull is built from a list of measured and predicted phases of these elements, in the same method. Most of those were relaxed by a learned potential and then loosely by DFT, which in a few left the potential's cell as it was.", "In our tests the cohesive energies of Th to Cm missed by up to 1 eV per atom.", "The density takes Pu's mass number as 244.", "The formation energy is relative to distorted δ-Pu (not its usual form, antiferromagnetic in r²SCAN, unlike the real metal), Cl₂ molecules and F₂ molecules.", "Our list of phases has no other structure of this formula, so none was compared.", "A partly filled 5f shell has several states in r²SCAN, and a calculation can end in one that is up to 0.1 eV per atom above the lowest, with another gap and another ranking of the magnetic orders.", "The moments on plutonium are the spins alone, without the orbital moment, which opposes the spin and is usually as large or larger. The real moments on plutonium, and their order, may be quite different, or they may vanish. With five 5f electrons plutonium's real moment is about 1 μB at most, and with six it is zero, so a larger spin here doesn't mean a larger real moment.", "Plutonium has no stable isotope, so this crystal is radioactive.", "r²SCAN can choose the wrong magnetic order, or give one to a crystal that really has none."], "caution": "Some of these results are doubtful; see the notes after them.", "structure": {"cell": {"a": 3.938, "b": 10.127, "c": 7.117}, "sites": [["Pu", "4c", 0, 0.2288, 0.25], ["Cl", "4c", 0, 0.9502, 0.25], ["F", "8f", 0, 0.3182, 0.5673]], "relaxed_in": "r²SCAN", "before_relaxation": {"source": "a calculated one, made by putting other elements into a structure from the Materials Project or the Crystallography Open Database and relaxing it with the learned potential PET-OMat", "space_group": "Cmcm", "cell": {"a": 3.951, "b": 10.117, "c": 7.173}, "sites": [["Pu", "4c", 0, 0.2286, 0.25], ["Cl", "4c", 0, 0.9493, 0.25], ["F", "8f", 0, 0.3197, 0.5668]]}}, "values": {"formation_energy_eV_per_atom": -3.612, "energy_above_hull_meV_per_atom": 5, "cohesive_energy_eV_per_atom": 5.19, "band_gap_eV": 0.65, "gap_is_direct": false, "least_direct_gap_eV": 0.73, "density_g_per_cm3": 7.43, "volume_Å3_per_atom": 17.74, "magnetic_order": "ferromagnetic", "kind_of_order_is_decided_in_this_method": false, "net_moment_μB_per_formula_unit": 5.0, "formation_energy_with_spin_orbit_eV_per_atom": -3.58, "band_gap_with_spin_orbit_eV": 0.56, "dimensions_of_bonding": 3, "is_polar": false, "nearest_neighbours_Å": {"Pu–F": 2.41, "Pu–Cl": 2.82}, "neighbours": {"Pu": "6 F (4 at 2.41 and 2 at 2.43 Å) and 3 Cl (1 at 2.82 and 2 at 2.98 Å)", "Cl": "3 Pu (1 at 2.82 and 2 at 2.98 Å)", "F": "3 Pu (2 at 2.41 and 1 at 2.43 Å)"}, "shortest_distances_of_other_pairs_Å": {"Pu–Pu": 3.94}, "lowest_mixture_of_other_formulas": [{"formula": "PuF3", "space_group": "P6_3cm", "share_of_atoms": 0.667, "formation_energy_eV_per_atom": -4.194, "structure_is_by_analogy": true}, {"formula": "PuCl3", "space_group": "P6_3/m", "share_of_atoms": 0.333, "formation_energy_eV_per_atom": -2.462, "structure_is_from": "the Materials Project"}], "energy_above_that_mixture_meV_per_atom": 5}, "notes_on_the_results": {"notes": ["Through its 3 Cl and 6 F, Pu shares faces with 2 Pu, edges with 4 Pu, and corners with 4 Pu.", "The magnetic order is undecided, since the lowest states are too close to rank with confidence.", "A distortion to a lower symmetry shifts atoms by up to 0.07 Å, which is averaged out in the structure that is given.", "The band gap is indirect, from the zone-boundary point k = (0.5, 0.5, 0) to Γ. Both edges of the gap belong to the majority spin. The least direct gap within one spin lies at a point near k = (0.15, 0.34, 0). r²SCAN puts the filled 5f levels of plutonium too high and the empty ones too low, so the real gap may be much wider than r²SCAN's, as it was by 1.5 to 2 eV in our tests of three dioxides. Here k is in the reciprocal axes of the conventional cell.", "Spin–orbit coupling changes the gap by at most a third, and on average narrows the direct gaps by under a third of the least one, so the bands are taken not to be inverted by it."]}, "run_times": {"relaxation_and_ground_state": ["r²SCAN single point, 11 runs (spin-polarised): from 34 s (8 atoms, 128 k-points, light settings) to 1.9 min (8 atoms, 288 k-points) on 4 vCPUs (Intel Xeon), summing to 12 min.", "r²SCAN single point, 15 runs (spin-polarised): from 19 s (16 atoms, 72 k-points, light settings) to 3.0 min (16 atoms, 144 k-points) on 16 vCPUs (Intel Xeon), summing to 16 min.", "r²SCAN relaxation, 4 runs (spin-polarised): from 40 s (8 atoms, 144 k-points, 7 steps) to 4.6 min (32 atoms, 30 k-points, 8 steps) on 16 vCPUs (Intel Xeon), summing to 12 min.", "r²SCAN relaxation, with its SCF unconverged (16 atoms, 72 k-points, spin-polarised): 50 s on 16 vCPUs (Intel Xeon).", "r²SCAN single point with band energies, 2 runs (8 atoms, 280 k-points, spin-polarised): 58 s (bands at 21 k-points) and 62 s (bands at 278 k-points) on 16 vCPUs (Intel Xeon).", "r²SCAN single point with band energies (8 atoms, 90 k-points, bands at 22 k-points, spin-polarised): 72 s on 4 vCPUs (Intel Xeon).", "r²SCAN+SOC single point with band energies, 2 runs (8 atoms, 90 k-points): 3.2 min (bands at 22 k-points) and 6.0 min (with a search for the band edges over many further k-points) on 16 vCPUs (Intel Xeon).", "Together these used 12 vCPU-hours."]}}